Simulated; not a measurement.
{"formula": "PbIn2S4", "space_group": "Pnma", "property": "infrared spectrum", "method": {"name": "r²SCAN, from the harmonic vibrations at Γ and the Born charges", "program": "dft", "known_error": "In our tests of r²SCAN on 200 measured infrared and Raman lines of 41 crystals, half of the frequencies were within 1.6% and nine in ten within 7%, soft ones worst, but no intensity was compared with a measurement."}, "notes": ["By symmetry, the optical modes are 14Ag + 7B1g + 14B2g + 7B3g, seen in Raman spectra alone; 13B1u + 6B2u + 13B3u, seen in infrared spectra alone; and 7Au, seen in neither.", "Only a few kinds of bond are examined in naming a mode's motion, so it may also stretch others.", "The lines are at their harmonic, transverse frequencies. Stability away from Γ wasn't calculated. Intensities are areas, averaged over directions and for a mole of the formula as it's written. A relative one has the largest as 100, and is null where symmetry forbids the line. Brackets give the direction of the field that is absorbed. Only the main shares of the kinetic energy are given.", "The values leave out spin–orbit coupling.", "The remaining notes are on the crystal's structure and ground state.", "With spin–orbit coupling a gap in r²SCAN is usually too narrow, so it needn't be nearer the real one than the gap without."], "caution": "The crystal's structure or ground state is in some doubt; see the notes after the results.", "structure": {"cell": {"a": 11.902, "b": 3.867, "c": 13.746}, "sites": [["Pb", "4c", 0.2541, 0.25, 0.1621], ["In", "4c", 0.0689, 0.25, 0.3872], ["In", "4c", 0.0802, 0.25, 0.9018], ["S", "4c", 0.0882, 0.25, 0.5724], ["S", "4c", 0.2946, 0.25, 0.8363], ["S", "4c", 0.3768, 0.25, 0.528], ["S", "4c", 0.4629, 0.25, 0.2807]], "relaxed_in": "r²SCAN", "starting_structure": "a measured one from the Crystallography Open Database"}, "values": {"infrared_active_lines": 32, "strongest_line_cm-1": 127, "its_intensity_km_per_mol": 650, "total_intensity_km_per_mol": 4514, "highest_polar_longitudinal_frequency_cm-1": 322, "lines": [{"frequency_cm-1": 24, "symmetry": "B3g", "relative_intensity": null, "raman_active": true, "kinetic_energy": "Pb 94%"}, {"frequency_cm-1": 24, "symmetry": "B1g", "relative_intensity": null, "raman_active": true, "kinetic_energy": "Pb 96%"}, {"frequency_cm-1": 24, "symmetry": "Au", "relative_intensity": null, "raman_active": false, "kinetic_energy": "Pb 96%"}, {"frequency_cm-1": 32, "symmetry": "Ag", "relative_intensity": null, "raman_active": true, "kinetic_energy": "Pb 71%, In 25%"}, {"frequency_cm-1": 32, "symmetry": "B2u (∥ b)", "relative_intensity": 22, "raman_active": false, "kinetic_energy": "Pb 63%, In 23%"}, {"frequency_cm-1": 39, "symmetry": "B1u (∥ c)", "relative_intensity": 0, "raman_active": false, "kinetic_energy": "Pb 74%, In 21%"}, {"frequency_cm-1": 42, "symmetry": "Ag", "relative_intensity": null, "raman_active": true, "kinetic_energy": "Pb 90%"}, {"frequency_cm-1": 43, "symmetry": "B3u (∥ a)", "relative_intensity": 4, "raman_active": false, "kinetic_energy": "Pb 76%, In 19%"}, {"frequency_cm-1": 50, "symmetry": "B2g", "relative_intensity": null, "raman_active": true, "kinetic_energy": "Pb 74%, In 21%"}, {"frequency_cm-1": 53, "symmetry": "Au", "relative_intensity": null, "raman_active": false, "kinetic_energy": "In 73%, S 26%"}, {"frequency_cm-1": 56, "symmetry": "B3g", "relative_intensity": null, "raman_active": true, "kinetic_energy": "In 84%"}, {"frequency_cm-1": 56, "symmetry": "B3u (∥ a)", "relative_intensity": 3, "raman_active": false, "kinetic_energy": "In 57%, Pb 27%, S 16%"}, {"frequency_cm-1": 56, "symmetry": "B1g", "relative_intensity": null, "raman_active": true, "kinetic_energy": "In 84%"}, {"frequency_cm-1": 58, "symmetry": "B2g", "relative_intensity": null, "raman_active": true, "kinetic_energy": "Pb 68%, In 29%"}, {"frequency_cm-1": 59, "symmetry": "Au", "relative_intensity": null, "raman_active": false, "kinetic_energy": "In 86%"}, {"frequency_cm-1": 62, "symmetry": "B2u (∥ b)", "relative_intensity": 0, "raman_active": false, "kinetic_energy": "In 85%, S 15%"}, {"frequency_cm-1": 62, "symmetry": "B1u (∥ c)", "relative_intensity": 2, "raman_active": false, "kinetic_energy": "In 70%, S 21%"}, {"frequency_cm-1": 64, "symmetry": "Ag", "relative_intensity": null, "raman_active": true, "kinetic_energy": "In 71%"}, {"frequency_cm-1": 68, "symmetry": "B3u (∥ a)", "relative_intensity": 35, "raman_active": false, "kinetic_energy": "In 38%, Pb 38%, S 24%"}, {"frequency_cm-1": 75, "symmetry": "B1g", "relative_intensity": null, "raman_active": true, "kinetic_energy": "In 85%"}, {"frequency_cm-1": 75, "symmetry": "B1u (∥ c)", "relative_intensity": 20, "raman_active": false, "kinetic_energy": "Pb 63%, In 22%, S 15%"}, {"frequency_cm-1": 78, "symmetry": "B3g", "relative_intensity": null, "raman_active": true, "kinetic_energy": "In 84%"}, {"frequency_cm-1": 84, "symmetry": "B2g", "relative_intensity": null, "raman_active": true, "kinetic_energy": "In 53%, Pb 27%, S 20%"}, {"frequency_cm-1": 99, "symmetry": "B2g", "relative_intensity": null, "raman_active": true, "kinetic_energy": "In 68%, Pb 21%"}, {"frequency_cm-1": 102, "symmetry": "B3u (∥ a)", "relative_intensity": 10, "raman_active": false, "kinetic_energy": "In 59%, S 32%"}, {"frequency_cm-1": 108, "symmetry": "B1u (∥ c)", "relative_intensity": 0, "raman_active": false, "kinetic_energy": "In 78%, S 21%"}, {"frequency_cm-1": 111, "symmetry": "Ag", "relative_intensity": null, "raman_active": true, "kinetic_energy": "In 93%"}, {"frequency_cm-1": 114, "symmetry": "B1u (∥ c)", "relative_intensity": 4, "raman_active": false, "kinetic_energy": "In 55%, S 34%"}, {"frequency_cm-1": 123, "symmetry": "Au", "relative_intensity": null, "raman_active": false, "kinetic_energy": "S 98%", "motion": "stretches In–S"}, {"frequency_cm-1": 125, "symmetry": "B3u (∥ a)", "relative_intensity": 35, "raman_active": false, "kinetic_energy": "In 54%, S 41%"}, {"frequency_cm-1": 127, "symmetry": "B2u (∥ b)", "relative_intensity": 100, "raman_active": false, "kinetic_energy": "S 84%, In 16%", "motion": "stretches In–S"}, {"frequency_cm-1": 130, "symmetry": "B2g", "relative_intensity": null, "raman_active": true, "kinetic_energy": "In 58%, S 41%"}, {"frequency_cm-1": 133, "symmetry": "Ag", "relative_intensity": null, "raman_active": true, "kinetic_energy": "In 53%, S 39%"}, {"frequency_cm-1": 138, "symmetry": "B3u (∥ a)", "relative_intensity": 62, "raman_active": false, "kinetic_energy": "S 66%, In 29%"}, {"frequency_cm-1": 139, "symmetry": "B2g", "relative_intensity": null, "raman_active": true, "kinetic_energy": "In 59%, S 39%"}, {"frequency_cm-1": 140, "symmetry": "Ag", "relative_intensity": null, "raman_active": true, "kinetic_energy": "S 60%, In 37%"}, {"frequency_cm-1": 144, "symmetry": "Ag", "relative_intensity": null, "raman_active": true, "kinetic_energy": "S 53%, In 37%"}, {"frequency_cm-1": 146, "symmetry": "B2g", "relative_intensity": null, "raman_active": true, "kinetic_energy": "In 55%, S 43%"}, {"frequency_cm-1": 154, "symmetry": "B1u (∥ c)", "relative_intensity": 65, "raman_active": false, "kinetic_energy": "S 85%"}, {"frequency_cm-1": 156, "symmetry": "B3u (∥ a)", "relative_intensity": 13, "raman_active": false, "kinetic_energy": "S 67%, In 31%"}, {"frequency_cm-1": 170, "symmetry": "B2u (∥ b)", "relative_intensity": 63, "raman_active": false, "kinetic_energy": "S 88%", "motion": "stretches In–S"}, {"frequency_cm-1": 170, "symmetry": "B1u (∥ c)", "relative_intensity": 62, "raman_active": false, "kinetic_energy": "S 82%, In 18%"}, {"frequency_cm-1": 173, "symmetry": "Au", "relative_intensity": null, "raman_active": false, "kinetic_energy": "S 88%", "motion": "stretches In–S"}, {"frequency_cm-1": 173, "symmetry": "B3g", "relative_intensity": null, "raman_active": true, "kinetic_energy": "S 95%", "motion": "stretches In–S"}, {"frequency_cm-1": 174, "symmetry": "Ag", "relative_intensity": null, "raman_active": true, "kinetic_energy": "S 65%, In 33%"}, {"frequency_cm-1": 187, "symmetry": "B1g", "relative_intensity": null, "raman_active": true, "kinetic_energy": "S 98%", "motion": "stretches In–S"}, {"frequency_cm-1": 188, "symmetry": "B2g", "relative_intensity": null, "raman_active": true, "kinetic_energy": "S 80%, In 20%"}, {"frequency_cm-1": 192, "symmetry": "B1u (∥ c)", "relative_intensity": 0, "raman_active": false, "kinetic_energy": "S 66%, In 33%", "motion": "stretches In–S"}, {"frequency_cm-1": 194, "symmetry": "B3g", "relative_intensity": null, "raman_active": true, "kinetic_energy": "S 99%", "motion": "stretches In–S"}, {"frequency_cm-1": 198, "symmetry": "B1g", "relative_intensity": null, "raman_active": true, "kinetic_energy": "S 96%", "motion": "stretches In–S"}, {"frequency_cm-1": 198, "symmetry": "B3u (∥ a)", "relative_intensity": 47, "raman_active": false, "kinetic_energy": "S 82%, In 18%", "motion": "stretches In–S"}, {"frequency_cm-1": 202, "symmetry": "Ag", "relative_intensity": null, "raman_active": true, "kinetic_energy": "S 86%", "motion": "stretches In–S"}, {"frequency_cm-1": 209, "symmetry": "B2u (∥ b)", "relative_intensity": 52, "raman_active": false, "kinetic_energy": "S 89%", "motion": "stretches In–S"}, {"frequency_cm-1": 213, "symmetry": "Au", "relative_intensity": null, "raman_active": false, "kinetic_energy": "S 89%", "motion": "stretches In–S"}, {"frequency_cm-1": 213, "symmetry": "B1g", "relative_intensity": null, "raman_active": true, "kinetic_energy": "S 91%", "motion": "stretches In–S"}, {"frequency_cm-1": 221, "symmetry": "Ag", "relative_intensity": null, "raman_active": true, "kinetic_energy": "S 92%", "motion": "stretches In–S"}, {"frequency_cm-1": 225, "symmetry": "B2g", "relative_intensity": null, "raman_active": true, "kinetic_energy": "S 94%", "motion": "stretches In–S"}, {"frequency_cm-1": 226, "symmetry": "B3g", "relative_intensity": null, "raman_active": true, "kinetic_energy": "S 93%", "motion": "stretches In–S"}, {"frequency_cm-1": 226, "symmetry": "B3u (∥ a)", "relative_intensity": 1, "raman_active": false, "kinetic_energy": "S 84%, In 16%", "motion": "stretches In–S"}, {"frequency_cm-1": 232, "symmetry": "B2g", "relative_intensity": null, "raman_active": true, "kinetic_energy": "S 90%"}, {"frequency_cm-1": 232, "symmetry": "B1u (∥ c)", "relative_intensity": 2, "raman_active": false, "kinetic_energy": "S 87%", "motion": "stretches In–S"}, {"frequency_cm-1": 233, "symmetry": "Ag", "relative_intensity": null, "raman_active": true, "kinetic_energy": "S 91%", "motion": "stretches In–S"}, {"frequency_cm-1": 238, "symmetry": "Au", "relative_intensity": null, "raman_active": false, "kinetic_energy": "S 87%", "motion": "stretches In–S"}, {"frequency_cm-1": 238, "symmetry": "B3u (∥ a)", "relative_intensity": 6, "raman_active": false, "kinetic_energy": "S 90%", "motion": "stretches In–S"}, {"frequency_cm-1": 242, "symmetry": "B2u (∥ b)", "relative_intensity": 10, "raman_active": false, "kinetic_energy": "S 88%", "motion": "stretches In–S"}, {"frequency_cm-1": 247, "symmetry": "B1g", "relative_intensity": null, "raman_active": true, "kinetic_energy": "S 87%", "motion": "stretches In–S"}, {"frequency_cm-1": 248, "symmetry": "B3g", "relative_intensity": null, "raman_active": true, "kinetic_energy": "S 86%", "motion": "stretches In–S"}, {"frequency_cm-1": 248, "symmetry": "B1u (∥ c)", "relative_intensity": 57, "raman_active": false, "kinetic_energy": "S 89%", "motion": "stretches In–S"}, {"frequency_cm-1": 263, "symmetry": "B3u (∥ a)", "relative_intensity": 9, "raman_active": false, "kinetic_energy": "S 89%", "motion": "stretches In–S"}, {"frequency_cm-1": 270, "symmetry": "B1u (∥ c)", "relative_intensity": 1, "raman_active": false, "kinetic_energy": "S 85%", "motion": "stretches In–S"}, {"frequency_cm-1": 275, "symmetry": "B2g", "relative_intensity": null, "raman_active": true, "kinetic_energy": "S 92%", "motion": "stretches In–S"}, {"frequency_cm-1": 289, "symmetry": "Ag", "relative_intensity": null, "raman_active": true, "kinetic_energy": "S 96%", "motion": "stretches In–S"}, {"frequency_cm-1": 290, "symmetry": "B1u (∥ c)", "relative_intensity": 4, "raman_active": false, "kinetic_energy": "S 90%", "motion": "stretches In–S"}, {"frequency_cm-1": 291, "symmetry": "B2g", "relative_intensity": null, "raman_active": true, "kinetic_energy": "S 92%", "motion": "stretches In–S"}, {"frequency_cm-1": 301, "symmetry": "B3u (∥ a)", "relative_intensity": 0, "raman_active": false, "kinetic_energy": "S 82%, In 18%", "motion": "stretches In–S"}, {"frequency_cm-1": 306, "symmetry": "Ag", "relative_intensity": null, "raman_active": true, "kinetic_energy": "S 98%", "motion": "stretches In–S"}, {"frequency_cm-1": 309, "symmetry": "B2g", "relative_intensity": null, "raman_active": true, "kinetic_energy": "S 97%", "motion": "stretches In–S"}, {"frequency_cm-1": 317, "symmetry": "B1u (∥ c)", "relative_intensity": 3, "raman_active": false, "kinetic_energy": "S 97%", "motion": "stretches In–S"}, {"frequency_cm-1": 319, "symmetry": "B3u (∥ a)", "relative_intensity": 0, "raman_active": false, "kinetic_energy": "S 98%", "motion": "stretches In–S"}, {"frequency_cm-1": 327, "symmetry": "Ag", "relative_intensity": null, "raman_active": true, "kinetic_energy": "S 94%", "motion": "stretches In–S"}, {"frequency_cm-1": 328, "symmetry": "B2g", "relative_intensity": null, "raman_active": true, "kinetic_energy": "S 93%", "motion": "stretches In–S"}]}, "ground_state": {"method": "r²SCAN", "program": "dft", "energy_above_hull_meV_per_atom": 0, "magnetic_order": "none"}, "notes_on_the_results": {"notes": ["The Born charges, as means over directions and each element's atoms, are 4.14 for Pb, 3.99 for In and −3.03 for S. A line's dipole needn't follow from the mean Born charges, since their principal values run from −3.57 to −2.25 for S.", "The remaining notes are on the crystal's structure and ground state.", "The crystal's relaxation moved far from the starting structure.", "Learned potentials relaxed some other structures of this formula and put them higher, and DFT didn't calculate them, so one may still be lower.", "Spin–orbit coupling narrows the gap in r²SCAN little, if at all. In our tests on such compounds of Pb, Bi or Po, that gap was typically 20 to 30% narrower than HSE06's, which may itself be too wide."]}, "run_times": {"this_property": ["r²SCAN DFPT Γ-point phonons, permittivity and Born charges with their ground state (28 atoms, 24 k-points, further k-points of its own for the field's response): 4.5 min on 16 vCPUs (Intel Xeon).", "r²SCAN DFPT Γ-point phonons with their ground state (28 atoms, 108 k-points): 7.5 min on 16 vCPUs (Intel Xeon).", "Together these used 3.2 vCPU-hours."]}}